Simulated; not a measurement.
{"formula": "CsK2TeCl", "space_group": "Cmcm", "property": "refractive index and optical absorption", "method": {"name": "r²SCAN+rVV10 by independent particles, moved to HSE06's gap, without excitons, local fields, phonons or spin–orbit coupling", "program": "dft", "known_error": "In our tests on 54 crystals with direct gaps over 1.2 eV, it missed the refractive index measured below the gap by 3% on average, while Abbe numbers were about a quarter too high, and absorption near the edge was often only half the measured."}, "notes": ["If p, d or f levels of Te form a band edge, spin–orbit coupling mixes them, which can brighten a weak or forbidden transition, though not one that parity forbids, and can shrink the spread between polarisations.", "The onsets share the error of HSE06's gap. In our tests on 150 semiconductors to which it gave 1 to 4 eV, HSE06 missed the measured gap by 0.3 eV on average, and was up to about 1 eV too narrow in ionic ones.", "The remaining notes are on the crystal's structure and ground state.", "The gap in r²SCAN+rVV10 is typically 20 to 30% too narrow, by our tests."], "caution": "Some of these results are doubtful; see the notes after them.", "structure": {"cell": {"a": 5.019, "b": 16.934, "c": 10.118}, "sites": [["Cs", "4c", 0, 0.4422, 0.25], ["K", "8f", 0, 0.1716, 0.0651], ["Te", "4c", 0, 0.7541, 0.25], ["Cl", "4a", 0, 0, 0]], "relaxed_in": "r²SCAN+rVV10", "starting_structure": "a calculated one from the Alexandria database"}, "values": {"refractive_index_at_long_wavelengths": 1.79, "electronic_permittivity": 3.2, "refractive_index_at_589_nm": 1.88, "refractive_index_at_589_nm_by_polarisation": {"along a": 1.86, "along b": 1.9, "along c": 1.87}, "birefringence_at_long_wavelengths": 0.031, "birefringence_at_589_nm": 0.039, "abbe_number": null, "onset_of_direct_absorption_at_1_per_μm_eV": 2.92, "onset_above_band_gap_eV": 0.27, "onset_of_direct_absorption_at_10_per_μm_eV": 4.07, "direct_absorption_at_589_nm_per_μm": 0, "efficiency_of_an_ideal_solar_cell_0.5_μm_thick_by_direct_absorption_percent": 5.9}, "ground_state": {"method": "r²SCAN+rVV10", "program": "dft", "energy_above_hull_meV_per_atom": 74, "magnetic_order": "none"}, "notes_on_the_results": {"notes": ["Every transition is moved up by 0.45 eV, which makes the least direct gap 2.65 eV, as in HSE06. That is also its band gap, to within 0.02 eV.", "The transition across r²SCAN+rVV10's least direct gap, at Γ, is forbidden or nearly so: its Kane energy 2|p|²/m is under 0.01 eV. The first transition at that point whose mean Kane energy is 1 eV or more lies 0.39 eV higher.", "Some polarisation reaches 1 per μm at 2.74 eV, and at 3.30 eV all of them do, a spread of 0.56 eV. By axis, it is first reached at 2.74 eV along a, 3.30 eV along b and 3.05 eV along c.", "Up to 10 eV, the mean ε₂, smoothed by 0.1 eV, has peaks of 4.9 at 4.6 eV and 3.9 at 5.1 eV.", "The mean index rises by 0.0829 from 656 to 486 nm, for an Abbe number of 10.6, which doesn't count, since the crystal absorbs at or near those wavelengths.", "Sunlight (AM1.5G) offers 4.6 mA/cm² above the band gap of 2.64 eV, of which a film 500 nm thick on a mirror, with no reflection at its front, absorbs 2.7. With only the radiative loss of a perfect absorber with that gap, a film's efficiency would be 5.9%.", "Spin–orbit coupling, which is left out, narrows the least direct gap by 0.09 eV, and may move the onsets by as much."]}, "run_times": {"this_property": ["HSE06 single point with band energies (10 atoms, 36 k-points, bands at 3 k-points): 40 s on 16 vCPUs (Intel Xeon).", "r²SCAN+rVV10 single point with independent-particle optics (10 atoms, 48 k-points, 122 bands, k·p interpolation between the k-points): 89 s on 4 vCPUs (Intel Xeon).", "r²SCAN+rVV10 single point with independent-particle optics (10 atoms, 48 k-points, 1 k-point for the optics, 23 empty bands): 45 s on 4 vCPUs (Intel Xeon).", "Together these used 20 vCPU-minutes."]}}